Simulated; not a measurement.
{"formula": "Li2NiBr4", "space_group": "Cmmm", "property": "effective masses", "method": {"name": "r²SCAN+U without spin–orbit coupling or phonons, as the bare bands' conductivity masses, averaged over each edge's carriers at 300 K", "program": "The DFT code and BoltzTraP2 26.3.1"}, "notes": ["A carrier's mass is the harmonic mean over directions.", "The distance to the next band is the least at one k-point, among the states within 0.1 eV of the edge.", "The moments are held in their order, which a real crystal may have lost at 300 K. Another order, even of nearly the same energy, can halve or double a heavy mass.", "Values are capped at 50 mₑ. A heavier mass is only rough, and the interpolation's noise can make it far too light.", "These masses can depend strongly on the U, and with the same U two codes differed by a quarter in one of our tests. Real carriers in such a crystal may hop as small polarons, which are left out.", "The remaining notes are on the crystal's structure and ground state.", "In our tests on five chlorides and bromides, the gap in r²SCAN with a U was up to 1.5 eV too narrow.", "r²SCAN+U can choose the wrong magnetic order, or give one to a crystal that really has none."], "caution": "Some of these results are doubtful; see the notes after them.", "values": {"electron_mass_mₑ": 3.6, "electron_masses_by_direction_mₑ": {"along c": 1.7, "along a": 4.2, "along b": "over 50"}, "electron_density_of_states_mass_mₑ": 6.6, "effective_density_of_conduction_states_at_300_K_per_cm3": 4.3e+20, "distance_to_the_next_conduction_band_of_its_spin_eV": 0.06, "hole_mass_mₑ": 1.4, "hole_masses_by_direction_mₑ": {"along c": 0.51, "along a": 10, "along b": 33}, "hole_density_of_states_mass_mₑ": 3.7, "effective_density_of_valence_states_at_300_K_per_cm3": 1.8e+20, "distance_to_the_next_valence_band_of_its_spin_eV": 0.06}, "structure": {"cell": {"a": 7.742, "b": 10.854, "c": 3.767}, "sites": [["Li", "4e", 0.25, 0.25, 0], ["Ni", "2c", 0.5, 0, 0.5], ["Br", "4g", 0.2707, 0, 0], ["Br", "4j", 0, 0.2622, 0.5]], "relaxed_in": "r²SCAN+U (U = 2.4 eV on Ni)", "starting_structure": "a calculated one, made by putting other elements into a structure from the Materials Project or the Crystallography Open Database and relaxing it with the learned potential PET-OMat"}, "ground_state": {"method": "r²SCAN+U", "program": "dft", "energy_above_hull_meV_per_atom": 9, "magnetic_order": "antiferromagnetic"}, "notes_on_the_results": {"notes": ["Electrons: 1.67 mₑ along c, 4.25 along a and 330 along b, with a harmonic mean of 3.58. Their density-of-states mass, with all bands and valleys, is 6.60 mₑ. At the edge's own wavevector, the next band of its spin lies 0.20 eV higher. Among the states within 0.1 eV of the edge, that vertical distance falls to about 0.06 eV.", "The magnetic cell is twice as large as the crystal's primitive cell. That folds the bands, so the next band can be the same one, brought from another wavevector."], "on_the_method": {"known_error": "We have no test on magnets or on bands as narrow as its electrons', whose masses depend strongly on the functional and the U, and whose real carriers often hop as small polarons."}}, "run_times": {"this_property": ["r²SCAN+U single point with band energies, 7 runs (14 atoms, 120 k-points, spin-polarised): from 8 s (bands at 40 k-points) to 42 s (bands at 320 k-points) on 16 vCPUs, summing to 2.4 min.", "BoltzTraP2, band interpolation and Boltzmann transport (14 atoms, 18 bands, 746 irreducible k-points): 21 s on 4 vCPUs (Intel Xeon).", "Together these used 39 vCPU-minutes."]}}